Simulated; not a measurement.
{"formula": "CrB4", "space_group": "Pnnm", "property": "Seebeck coefficient against doping and temperature", "of": {"carriers": "holes"}, "method": {"name": "Boltzmann equation at a constant relaxation time, on HSE06's bands with spin–orbit coupling, as our own script fitted them to its levels and r²SCAN's", "program": "The DFT code and BoltzTraP2 26.3.1", "known_error": "In our tests on five undoped semimetals at 300 K, it had the wrong sign in two, and missed the measured coefficients by 8 to 79 μV/K, while it gave another, Fe₂VAl, a false gap of about 1 eV. Our only test on a doped crystal whose bands overlap by over 0.1 eV in r²SCAN was Cu₃SbSe₄, which is really a semiconductor, and there it missed measured coefficients by up to 370 μV/K."}, "notes": ["BoltzTraP2 interpolated the bands from 626 k-points that symmetry leaves distinct, and misses further points near the edges by about 15 meV.", "Each mass is that of one parabolic band with as many holes and the same conductivity or Seebeck coefficient. Those are of the holes alone, and count the undoped crystal's own among them.", "The values without an axis are for grains of all orientations side by side.", "While one sign of carrier conducts, the coefficient depends on how the relaxation time changes with energy, and not on its length. The second set of values has scattering in proportion to the density of states, which in doped crystals missed measurements by more, nearly always falling short, and sometimes had the wrong sign. Among undoped semimetals it had the measured sign in CoSi, NbP, NbAs and TaAs, but on r²SCAN's bands not in Fe₂VAl.", "Doping only moves the Fermi level in the static crystal's bands, which is crude at 10²¹ per cm³. Phonon drag and polarons are left out, and whether the crystal can be so doped or so heated isn't calculated."], "caution": "Some of these results are doubtful; see the notes after them.", "values": {"seebeck_coefficient_microvolt_per_K": null}, "structure": {"cell": {"a": 4.705, "b": 5.445, "c": 2.846}, "sites": [["Cr", "2a", 0, 0, 0], ["B", "4g", 0.1633, 0.3683, 0], ["B", "4g", 0.2256, 0.6804, 0]], "relaxed_in": "r²SCAN", "starting_structure": "a calculated one from the Materials Project"}, "ground_state": {"method": "r²SCAN", "program": "dft", "energy_above_hull_meV_per_atom": 0, "magnetic_order": "none"}, "notes_on_the_results": {"notes": ["The fit to HSE06's levels misses by more than our check allows. The interpolation misses further points near the edges by about 15 meV, which is more than our check allows. So the figures are only a guide, and aren't counted as this crystal's values.", "The bands are r²SCAN's, corrected by a fit to HSE06's own levels at 113 k-points. Near the edges the fit misses a point that is left out of it by about 37 meV, on average.", "The bands have an overlap of 0.34 eV, against an overlap of 0.51 eV in r²SCAN with spin–orbit coupling. A narrow gap or an overlap can change much with the method, and these results with it.", "Within 0.3 eV of their top, the valence bands have maxima at a point near k = (0, 0.22, 0.07) (4 valleys) and at a point near k = (0, 0.21, 0) (2 valleys). Here k is in the reciprocal axes of the conventional cell. Near the valence band's top the fit misses one of HSE06's own levels by 39 meV, so a valley there may be only the fit's, and the holes' masses and coefficients may be well off. Valleys with a barrier of under 15 meV between them count as one.", "If the real crystal has a gap, even HSE06 may leave it too narrow or closed, since the structure was relaxed without one, which can move the bonds that set it.", "The undoped crystal's own electrons and holes change the coefficient by 10 μV/K or more up to 10²¹ per cm³ at 300 K, up to 10²¹ at 600 K and up to 10²¹ at 900 K, and the second set's often at heavier doping and lower temperature too. Those values, of which some even have their sign reversed, hang on the overlap, and on giving electrons and holes the same relaxation time.", "The undoped values hang on the overlap, and the coefficient above all on the assumption that electrons and holes have the same relaxation time.", "The highest power factor is sought among the dopings of 10¹⁷ to 10²¹ per cm³ that give the coefficient the carriers' own sign, and leave the Fermi level within 0.5 eV of the overlap. At 300, 600 and 900 K it is still rising at one of those limits. At 300, 600 and 900 K its coefficient is under 100 μV/K in size, so the carriers' own conduction of heat would leave a poor thermoelectric."]}, "run_times": {"this_property": ["r²SCAN+SOC single point with band energies, 8 runs (10 atoms, 720 k-points): from 22 s (bands at 28 k-points) to 32 s (bands at 105 k-points) on 16 vCPUs, summing to 3.7 min.", "Gaussian-process model of a hybrid's correction to the bands, 5 runs: 2 s each on 4 vCPUs (Intel Xeon), summing to 10 s.", "HSE06+SOC single point with band energies, 4 runs (10 atoms, 108 k-points, light settings): from 5.4 min (bands at 20 k-points) to 7.2 min (bands at 25 k-points) on 16 vCPUs, summing to 25 min.", "BoltzTraP2, band interpolation and Boltzmann transport (10 atoms, 5 bands, 626 irreducible k-points): 9 s on 4 vCPUs (Intel Xeon).", "BoltzTraP2, band interpolation and search for valleys (10 atoms, 5 bands, 626 irreducible k-points): 6 s on 4 vCPUs (Intel Xeon).", "Together these used 7.8 vCPU-hours."]}}